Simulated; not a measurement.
{"film": "hydrogenated amorphous carbon (a-C:H) with 36% H", "guest": "Li", "charge": "0", "method": "Plane-wave PAW DFT in our DFT code, at Γ, in fixed periodic cells with one added atom of the guest. Many starts were proposed by a learned potential, and r²SCAN found every structure here, with a cutoff of 330 eV, coarse grids and a held total spin. Energies are single points at those structures, with a free spin and the program's search for lower electronic states, in r²SCAN, r²SCAN+rVV10 and PBEsol at 570 eV, and in HSE06 and DD-PBE0 at 510 eV. (The cutoffs are smooth, and the program's warnings quote their upper ends, 10% higher.) Another method may prefer another site, spin or path than r²SCAN's. DD-PBE0 is PBE0 with 1/ε∞ of exact exchange, here 0.27. A full shell with a wide gap was tested for a magnetic state only in r²SCAN. There is no spin–orbit coupling, and no thermal or zero-point term. A cell's highest filled and lowest empty Kohn–Sham levels are given where they lie at the guest, shifted for its images, which can put them outside the gap.", "cells": "The film is modelled by 5 periodic cells, with no surface, which were chosen from 12 for a low energy and a wide gap. Each was built from chosen groups, with no dangling bond, by Wooten, Winer and Weaire's bond switching on our own rough springs, at a chosen 1.75 g/cm³, so its chemistry is assumed, and a deposited film has more defects. The learned potential PET-MAD-S 1.6 then relaxed each, with or without a brief anneal, and kept whichever of 20 or more local disturbances lowered it, and r²SCAN+rVV10 relaxed it to zero stress. This record uses 2 of them.", "check_against_measurements": "This film and charge haven't been checked. In the method's main check, which it missed, singly charged ions' barriers in SiO₂ and As₂Se₃ were about a quarter too low. Six looser comparisons were from 56% too low to 31% too high, and four disputed or doubtful measurements were missed by factors of 2 to 9.", "known_errors": "Cells' barriers scatter by a median 21% of their mean. A missed chain leaves a barrier too high, and a missed site too low. Searched twice as hard from another seed, 11 barriers under 2.8 eV moved by a mean of 7% (37% at worst). Higher ones are usually too high: 11 moved by a mean of 12% (39% at worst), mostly downwards. The RPA, at r²SCAN's structures, differed from 113 full shells' barriers by a mean of 4%, and VASP's r²SCAN from 14 barriers by 1%. In cells four times as large, 9 barriers at charge +1 moved by a mean of 1.4%, and 3 other saddles weren't found again. Real films have rarer and deeper traps, and other defects, than a few small cells do.", "film_alone": {"atoms_in_a_cell": {"C": 96, "H": 54}, "density_g_per_cm3": 1.75, "r²SCAN_permittivity_at_Γ_as_a_median_of_three_cells": {"static": 3.82, "optical": 3.73}, "gap_at_Γ_eV": {"r²SCAN": 2.42, "r²SCAN+rVV10": 2.41, "PBEsol": 2.22, "HSE06": 3.15, "DD-PBE0": 4.03}}, "definitions": "A cell's barrier is the highest top on the lowest chain of hops found that takes the guest from its lowest site to a site at least 10 Å away, and counts from the lowest site. The search, in r²SCAN, pulled the guest from the low sites in many directions, ran elastic bands between some of them, converged the saddles that mattered, and relaxed to both sides of each. The other methods were run only at the first site and r²SCAN's one or two highest tops, so they can miss their own highest. It's that atom's own barrier, with no field and no other defect. The charge is the whole cell's, and the barrier has no correction for its images. The film's strain energy is that of its atoms as they stand, with the guest taken away, over the untouched film. Its lasting change compares the last site with the first, each emptied and relaxed. Two of the film's atoms count as bonded up to 0.33 Å over their covalent radii's sum, unless both are Si, Ge, B or P and they share two or more N, O or C neighbours. A bond is listed as broken or made only if their distance also changes by over 0.5 Å, and a metal's contacts with metals, Si or Ge aren't listed.", "this_charge's_mean_energy_over_the_stablest_at_mid-gap_eV": {"r²SCAN": 0.0, "HSE06": 0.03}, "mean_barrier_eV": {"r²SCAN": 1.31, "r²SCAN+rVV10": 1.31, "PBEsol": 1.25, "HSE06": 1.4, "DD-PBE0": 1.42}, "methods_spread_percent_of_r²SCAN's": 13, "methods_agree_on_the_cells'_order": true, "rates": {"about": "log₁₀ of the rate a second of such a move, from each method's mean barrier, with an assumed prefactor of 10¹³ a second, no field, and the film and the charge unchanged. An error of 0.2 eV is 1.5 powers of ten at 400 °C.", "100 °C": {"r²SCAN": -4.7, "r²SCAN+rVV10": -4.7, "PBEsol": -3.9, "HSE06": -5.9, "DD-PBE0": -6.2, "r²SCAN's_slowest_and_fastest_cells": [-7.4, -1.9]}, "400 °C": {"r²SCAN": 3.2, "r²SCAN+rVV10": 3.2, "PBEsol": 3.6, "HSE06": 2.5, "DD-PBE0": 2.4, "r²SCAN's_slowest_and_fastest_cells": [1.7, 4.7]}}, "by_cell": {"cell 1": {"search": "7 paths that a learned potential proposed, 217 pulls (6 of them drawing together atoms of the film that had lost a bond) and 12 bands met 81 sites and 25 converged saddles, in 9,468 force calls, of which the last 3,591 gained little or nothing.", "barrier_eV": {"r²SCAN": 1.11, "r²SCAN+rVV10": 1.09, "PBEsol": 1.05, "HSE06": 1.22, "DD-PBE0": 1.24}, "r²SCAN": {"lowest_site": {"film's_bonds_changed": {"broken": {"C–H": 2}, "made": {"C–H": 2}}, "neighbours_Å": "H 2.01, C 2.18, C 2.23, C 2.32, C 2.37, C 2.42, C 2.51", "guest's_Bader_charge_e": 0.89, "cell's_moment_μB": 1.0, "film's_strain_energy_eV": 0.75, "atoms_within_3.6_Å_of_the_guest_xyz": "H -0.28 -0.91 -1.77; C -0.34 2.15 -0.12; C 0.94 -0.09 2.02; H -1.88 -1.35 -0.04; C 0.53 1.20 1.91; C 0.56 -1.58 -1.60; C 0.94 2.06 0.72; C 2.02 -0.57 1.19; H -0.11 2.18 -1.18; C 2.03 1.47 -0.10; C 2.70 0.40 0.37; H 0.52 -0.74 2.79; H -2.48 -0.25 1.87; C -2.31 -2.07 0.66; H 1.33 0.48 -2.84; C 0.29 -2.98 -1.10; C 1.69 -1.47 -2.33; C 2.52 -1.81 0.91; C -0.03 -3.22 0.38; C -1.12 -2.91 1.14; C -1.45 2.98 0.23; H 1.83 1.81 -2.19; C -0.34 1.84 2.97; C 2.41 2.21 -1.35; H -1.29 1.30 3.05"}, "highest_top": {"distance_from_the_lowest_site_Å": 10.1, "film's_bonds_changed_since_then": "none", "neighbours_Å": "H 1.98, H 2.06, C 2.15", "guest's_Bader_charge_e": 0.92, "cell's_moment_μB": 1.0, "film's_strain_energy_eV": 0.63, "atoms_within_3.6_Å_of_the_guest_xyz": "H -0.94 1.56 -0.78; H -2.04 -0.31 0.02; C 1.08 -0.71 -1.72; H 1.91 0.59 1.23; H -0.47 1.37 1.95; C 2.01 -1.14 -0.85; C -0.29 2.22 -1.37; C -2.33 -1.10 -0.70; H 1.83 -2.04 -0.28; C 0.04 -1.65 -2.27; C 1.37 0.54 -2.41; C 0.82 1.75 -2.14; C -1.61 -2.39 -0.51; C -0.56 -2.64 -1.30; H 0.56 -0.22 2.97; C -2.24 -0.57 -2.14; C -1.15 -0.88 -2.90; H 2.11 -1.60 1.97; C 2.99 0.71 1.30; H 1.37 2.53 1.95; H 0.90 -3.33 0.46; C -0.87 2.05 2.73; H 0.23 3.47 0.74; C 3.43 -0.65 -0.86"}, "hops": [{"top_eV": 0.71, "top_is": "a site with next to no barrier beside it", "neighbours_at_the_top_Å": "H 1.85, H 1.92, C 2.16, C 2.21", "next_site_eV": 0.34, "neighbours_there_Å": "C 2.23, C 2.33, C 2.42, C 2.45", "guest_moves_Å": 7.2, "film's_largest_move_Å": 0.3, "lesser_sites_passed": 4}, {"top_eV": 1.11, "neighbours_at_the_top_Å": "H 1.98, H 2.06, C 2.15", "next_site_eV": 0.9, "neighbours_there_Å": "H 2.08, C 2.25, C 2.27, C 2.31", "guest_moves_Å": 4.1, "film's_largest_move_Å": 0.1}], "film's_bonds_changed_at_the_end": "none", "lasting_change_in_the_film_eV": 0.0}}, "cell 2": {"search": "212 pulls and 19 bands met 38 sites and 22 converged saddles, in 9,145 force calls, of which the last 3,992 gained little or nothing.", "barrier_eV": {"r²SCAN": 1.51, "r²SCAN+rVV10": 1.52, "PBEsol": 1.45, "HSE06": 1.57, "DD-PBE0": 1.59}, "r²SCAN": {"lowest_site": {"film's_bonds_changed": "none", "neighbours_Å": "H 2.11, C 2.14, C 2.17, C 2.17, C 2.26, C 2.29", "guest's_Bader_charge_e": 0.87, "cell's_moment_μB": 1.0, "guest's_Hirshfeld_moment_μB": 0.04, "film's_strain_energy_eV": 0.17, "atoms_within_3.6_Å_of_the_guest_xyz": "H -1.22 -0.71 1.56; C 0.51 1.33 -1.60; C 0.89 -1.88 0.64; C 0.61 2.05 -0.40; C -0.25 -2.25 -0.05; C 2.11 -0.28 -0.84; C 1.42 0.27 -2.01; C 2.44 0.61 0.12; H -2.51 -0.50 -0.56; C 2.06 -1.82 -0.34; C 2.00 2.06 0.22; C 0.14 -2.54 -1.42; C -1.44 -1.71 1.96; H -1.15 -0.25 -2.85; C -1.43 -2.67 0.79; C -0.54 1.80 -2.58; C 2.91 0.18 1.36; C -0.38 3.20 -0.23; C 1.03 -2.22 2.10; H -0.30 2.67 1.80; C 1.49 -2.53 -1.54; C -1.76 2.74 -0.67; C -1.84 2.21 -1.89; C -3.05 -1.43 -0.75; H -0.55 -2.66 -2.24; C -0.29 -2.03 2.92"}, "highest_top": {"distance_from_the_lowest_site_Å": 4.8, "film's_bonds_changed_since_then": "none", "neighbours_Å": "H 1.54, H 1.76, C 1.96, H 1.97, C 2.05", "guest's_Bader_charge_e": 0.87, "cell's_moment_μB": 1.0, "guest's_Hirshfeld_moment_μB": 0.02, "film's_strain_energy_eV": 0.81, "atoms_within_3.6_Å_of_the_guest_xyz": "H 1.31 -0.77 -0.29; H -1.67 -0.54 0.10; C -0.38 1.63 1.01; H -1.12 1.60 0.21; C -1.41 -0.99 1.06; C 1.01 1.57 0.83; C 1.16 -1.72 -0.80; H 1.44 1.74 -0.15; H -0.03 -0.68 -2.26; C -0.71 -2.16 1.07; C 0.00 -2.53 -0.18; C 0.82 -1.38 -2.27; H 2.55 -0.55 1.65; C -0.71 1.87 2.37; C -2.29 -0.71 2.21; H -3.22 0.50 -0.17; H 1.65 -0.84 -2.73; H 3.27 -0.27 -0.83; C 2.60 -2.18 -0.47; C 1.61 2.29 2.04"}, "hops": [{"top_eV": 1.51, "neighbours_at_the_top_Å": "H 1.54, H 1.76, C 1.96, H 1.97, C 2.05", "next_site_eV": 0.01, "neighbours_there_Å": "H 2.09, C 2.09, C 2.17, C 2.22, C 2.23", "guest_moves_Å": 4.4, "film's_largest_move_Å": 0.1, "lesser_sites_passed": 1}, {"top_eV": 1.21, "neighbours_at_the_top_Å": "H 1.75, H 1.93, H 2.10, C 2.13, C 2.21, C 2.45", "next_site_eV": 0.43, "neighbours_there_Å": "C 2.17, C 2.28, C 2.32, C 2.40", "guest_moves_Å": 5.0, "film's_largest_move_Å": 0.4}, {"top_eV": 1.02, "neighbours_at_the_top_Å": "H 1.71, C 2.03", "next_site_eV": 0.99, "neighbours_there_Å": "H 1.80, H 1.91, C 2.06, C 2.21", "guest_moves_Å": 3.5, "film's_largest_move_Å": 0.3}], "film's_bonds_changed_at_the_end": "none", "lasting_change_in_the_film_eV": 0.0}}}, "doubts": ["Some of these results are doubtful; see the notes after them."], "notes_on_the_results": {"doubts": ["At the lowest site in cell 1, in r²SCAN, r²SCAN+rVV10, PBEsol, HSE06 and DD-PBE0, much of the spin lies in the film, away from the guest.", "At the highest top in cell 1, in r²SCAN, r²SCAN+rVV10 and PBEsol, an electron lies in the film, away from the guest.", "At the highest top in cell 1, in HSE06 and DD-PBE0, much of the spin lies in the film, away from the guest.", "At the highest top in cell 2, in PBEsol, an electron lies in the film, away from the guest."]}, "run_times": ["further relaxations at one charge, in r²SCAN at the searches' cutoff, in our DFT code, 2 runs (151 atoms): 1,958 to 2,090 s each on 16 vCPUs (Intel Xeon).", "a stretch of the search for hops, in r²SCAN at the searches' cutoff, in our DFT code, 6 runs (151 atoms): 6,082 to 7,990 s each on 16 vCPUs (AMD EPYC, Intel Xeon, Intel Xeon 6975P-C).", "searches for saddles and their ends with a learned potential, and not DFT, 2 runs (151 atoms): 397 to 547 s each on one shared H100.", "saddles from proposed paths, in r²SCAN at the searches' cutoff, in our DFT code (151 atoms): 2,547 s on 16 vCPUs (Intel Xeon).", "a stretch of the search for hops, in r²SCAN at the searches' cutoff, in our DFT code, 2 runs (151 atoms): 134 to 177 s each on one H100.", "single points in r²SCAN, with the search for lower states, in our DFT code, 5 runs (150 to 151 atoms): 132 to 833 s each on 8 vCPUs (AMD EPYC, Intel Xeon).", "single points in r²SCAN, then r²SCAN+rVV10, then PBEsol, with the search for lower states, in our DFT code, 4 runs (151 atoms): 90 to 676 s each on 8 vCPUs (AMD EPYC, Intel Xeon).", "single points in HSE06, then DD-PBE0, with the search for lower states, in our DFT code, 4 runs (151 atoms): 22 to 54 s each on one H100.", "relaxations of the film with the guest taken out, in r²SCAN at the searches' cutoff, in our DFT code, 2 runs (150 atoms): 123 to 222 s each on 4 vCPUs (AMD EPYC, Intel Xeon).", "bands that could complete a lower chain, in r²SCAN at the searches' cutoff, in our DFT code (151 atoms): 109 s on one H100."]}